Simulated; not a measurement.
{"formula": "Ir2ZnSi", "space_group": "P4/mmm", "property": "relaxed structure and formation energy", "method": {"name": "r²SCAN", "program": "our DFT code", "known_error": "On alloys and other crystals with few anions or none in our tests, it missed measured formation enthalpies by 0.05 eV per atom and volumes by 1.5% on average. Its competing phases and elements may have used any of our builds. Put on one zero, their energies agreed within 0.13 meV per atom in nine of ten, but about one magnetic run in fifty ended in another state."}, "notes": ["A learned potential took the relaxation's first steps, and DFT finished it. No distortion of lower symmetry was looked for, except any that an order of spins or orbitals brings, so the crystal may be unstable against one.", "The values with spin–orbit coupling rest on a further run, with no atom moved. All the others leave it out. In our tests on six compounds, our DFT code and VASP differed by 0.01 eV per atom on average in the coupling's effect on the formation energy.", "The hull is built from a list of measured and predicted phases of these elements, in the same method. Most of those were relaxed by a learned potential and then loosely by DFT, which in a few left the potential's cell as it was.", "In our tests the cohesive energies of 22 transition metals missed by 0.4 eV per atom on average, and a compound carries its elements' errors in proportion.", "The states at the Fermi level are averaged over about 0.1 eV.", "The formation energy is relative to fcc Ir, hcp Zn and diamond Si."], "caution": "Some of these results are doubtful; see the notes after them.", "structure": {"cell": {"a": 2.863, "c": 6.51}, "sites": [["Ir", "2g", 0, 0, 0.2788], ["Zn", "1c", 0.5, 0.5, 0], ["Si", "1d", 0.5, 0.5, 0.5]], "relaxed_in": "r²SCAN", "before_relaxation": {"source": "a calculated one from the Alexandria database", "space_group": "P4/mmm", "cell": {"a": 2.887, "c": 6.602}, "sites": [["Ir", "2g", 0, 0, 0.2799], ["Zn", "1c", 0.5, 0.5, 0], ["Si", "1d", 0.5, 0.5, 0.5]]}}, "values": {"formation_energy_eV_per_atom": -0.495, "energy_above_hull_meV_per_atom": 45, "cohesive_energy_eV_per_atom": 5.59, "band_gap_eV": 0.0, "states_at_fermi_level_per_eV_per_atom": 0.32, "unenhanced_sommerfeld_coefficient_mJ_per_K2_per_mol_of_atoms": 0.76, "density_g_per_cm3": 14.87, "volume_Å3_per_atom": 13.34, "magnetic_order": "none", "formation_energy_with_spin_orbit_eV_per_atom": -0.467, "band_gap_with_spin_orbit_eV": 0.0, "states_at_fermi_level_with_spin_orbit_per_eV_per_atom": 0.33, "dimensions_of_bonding": 3, "is_polar": false, "nearest_neighbours_Å": {"Ir–Si": 2.48, "Ir–Zn": 2.72}, "neighbours": {"Ir": "4 Si at 2.48 Å, 4 Zn at 2.72 Å and 5 Ir (4 at 2.86 and 1 at 2.88 Å)", "Zn": "8 Ir at 2.72 Å and 4 Zn at 2.86 Å", "Si": "8 Ir at 2.48 Å and 4 Si at 2.86 Å"}, "shortest_distances_of_other_pairs_Å": {"Zn–Si": 3.25}, "lowest_mixture_of_other_formulas": [{"formula": "Ir3Si2", "space_group": "P-3m1", "share_of_atoms": 0.568, "formation_energy_eV_per_atom": -0.68, "structure_is_by_analogy": true}, {"formula": "Ir4Zn9", "space_group": "I4/mmm", "share_of_atoms": 0.295, "formation_energy_eV_per_atom": -0.305, "structure_is_from": "our own calculations"}, {"formula": "Ir3Zn2Si", "space_group": "Cmmm", "share_of_atoms": 0.136, "formation_energy_eV_per_atom": -0.459, "structure_is_from": "Alexandria"}], "energy_above_that_mixture_meV_per_atom": 45}, "notes_on_the_results": {"notes": ["Learned potentials relaxed some other structures of this formula and put them higher, and DFT didn't calculate them, so one may still be lower. The nearest is in space group Fm-3m, and is estimated to lie about 50 meV per atom higher.", "The relaxed crystal is itself among the listed phases, one from Alexandria.", "No lower state came from starting with parallel spins."]}, "run_times": {"relaxation_and_ground_state": ["The learned potential PET-MAD, first guess at the structure, which DFT may not use (4 atoms): 11 s on 4 vCPUs (Intel Xeon).", "Our DFT code, r²SCAN single point, 4 runs (4 atoms): from 3 s (576 k-points, light settings) to 7 s (576 k-points, spin-polarised, light settings) on 4 vCPUs, summing to 18 s.", "Our DFT code, r²SCAN relaxation, 2 runs (4 atoms): 7 s (648 k-points, 8 steps) and 18 s (3,920 k-points, 5 steps) on 4 vCPUs.", "Our DFT code, r²SCAN single point with band energies (4 atoms, 784 k-points, bands at 337 k-points): 5 s on 4 vCPUs (AMD EPYC 9R05).", "Our DFT code, r²SCAN single point with density of states (4 atoms, 2,744 k-points): 9 s on 4 vCPUs (AMD EPYC).", "Our DFT code, r²SCAN+SOC single point with density of states (4 atoms, 2,744 k-points): 32 s on 4 vCPUs (Intel Xeon 6975P-C).", "Together these used 6.7 vCPU-minutes."]}}